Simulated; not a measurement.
{"formula": "CoMn2SiO4", "space_group": "Cm", "property": "magnetic ground state among collinear orders", "method": {"name": "r²SCAN+U (U = 2.3 eV on Co and 1.7 eV on Mn)", "program": "dft", "known_error": "On oxides and halides with a U in our tests, it told rightly whether a magnet has a net moment or is an antiferromagnet in 158 of 184, missed measured ordered moments by 0.3 μB on average, and gave an order to 10 of 11 that really have none. Its competing phases and elements may have used any of our builds. Put on one zero, their energies agreed within 0.13 meV per atom in nine of ten, but about one magnetic run in fifty ended in another state."}, "notes": ["The moments are spins alone, and a site's is that within a sphere whose radius is about 0.4 of its atom's shortest bond.", "In our tests on oxides, the gap in r²SCAN with a U missed measured ones by 0.5 eV on average, and was about as often too wide as too narrow.", "With a U, an order of the d orbitals can distort a crystal far more than it really does."], "caution": "Some of these results are doubtful; see the notes after them.", "structure": {"cell": {"a": 7.141, "b": 6.861, "c": 5.102, "beta": 128.57}, "sites": [["Co", "2a", 0, 0, 0], ["Mn", "4b", 0.0754, 0.2159, 0.6561], ["Si", "2a", 0.5806, 0, 0.1504], ["O", "2a", 0.5943, 0, 0.4814], ["O", "2a", 0.8579, 0, 0.2771], ["O", "4b", 0.4464, 0.1927, 0.9133]], "relaxed_in": "r²SCAN+U (U = 2.3 eV on Co and 1.7 eV on Mn)", "starting_structure": "a calculated one from the Alexandria database"}, "values": {"magnetic_order": "antiferromagnetic", "kind_of_order_is_decided_in_this_method": true, "net_moment_μB_per_formula_unit": 0.0, "site_moments_μB": {"Co": [1.78, -1.78], "Mn": [4.03, -4.03]}, "list_of_orders": [{"order": "the ground state's order (spins opposed in none of the Co–Mn pairs at 2.60 Å, all at 3.07 Å and all at 3.38 Å)", "energy_meV_per_magnetic_atom": -14.1}, {"order": "parallel spins", "energy_meV_per_magnetic_atom": 0}, {"order": "spins opposed in all of the Co–Mn pairs at 2.60 Å, none at 3.07 Å and all at 3.38 Å", "energy_meV_per_magnetic_atom": 49}, {"order": "spins opposed in all of the Co–Mn pairs at 2.60 Å, none at 3.07 Å and none at 3.38 Å", "energy_meV_per_magnetic_atom": 49}, {"order": "Co opposed to Mn (spins opposed in all of the Co–Mn pairs at 2.60 Å, all at 3.07 Å and all at 3.38 Å)", "energy_meV_per_magnetic_atom": 58}]}, "ground_state": {"method": "r²SCAN+U", "program": "dft", "energy_above_hull_meV_per_atom": 372}, "notes_on_the_results": {"notes": ["By their coarse meshes of k-points, the list's energies can be several meV off.", "The crystal's relaxation began in space group Fmm2 with 8 atoms in the primitive cell, and didn't keep that symmetry.", "The lowest calculated mixture of competing phases rests on the fitted energy of Co, with which that metal's compounds are usually off by 0.1 eV for each of its atoms, and seldom by over 0.3. Alloys and other metal-rich compounds of Co are left out in r²SCAN+U, and one of them might lower the mixture.", "Spins are parallel out to 2.96 Å, and opposed in all of the Co–Mn pairs at 3.07 Å and in all at 3.38 Å.", "This is the lowest state found from 33 collinear starts. The list's distances and energies, per Co or Mn atom, are from rougher runs with fewer k-points, on one structure close to the final one. With the two compared states relaxed and with the full k-points, this state lies 11.7 meV per Co or Mn atom below parallel spins. The list leaves out further states, from +61 up. In the list, the states at 0, +49 and +58 are metals.", "Parallel spins gain 120 meV per Co or Mn atom by a distortion that changes the crystal's symmetry, to which an opposed order led, and the comparison allows for that.", "The electrons with a U may settle in several states, and this is the lowest that a search found in this cell. The orbitals with a U have less symmetry than the starting structure, and the atoms were free to follow."]}}